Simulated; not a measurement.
{"formula": "SrHf(PO4)2", "space_group": "C2/m", "property": "phonon spectrum", "method": {"name": "harmonic phonons by finite displacements in r²SCAN", "program": "Our DFT code for the forces and phonopy 4.13 for the interpolation, with our own scripts for the force constants and sums", "known_error": "In our tests of r²SCAN, 11 of 136 crystals with a measured structure had an imaginary mode, and in 7 crystals whose lowest mode was at 20i to 73i cm⁻¹, VASP's lay within 9 cm⁻¹ of it."}, "notes": ["The force constants are from frozen waves at 9 distinct wavevectors, on a superlattice that is at least 10 Å across.", "The LO–TO splitting is from Born charges and ε∞ found by perturbation theory in our DFT code with r²SCAN.", "The optical frequencies at Γ are without the shift of the longitudinal modes.", "The zone's boundary is listed only where a wave doubles the cell.", "The dispersion's lines are in the reciprocal axes of the conventional cell, and run from Γ up to the wave that doubles the primitive cell. A point with * is interpolated, which is least sure for the lowest branches, and can make a real mode imaginary. At ζ = 0 the longitudinal modes have their shift for that direction.", "A negative frequency is an imaginary one.", "Wavevectors q are in the reciprocal axes of the conventional cell.", "The values leave out spin–orbit coupling.", "The remaining notes are on the crystal's structure and ground state.", "The gap in r²SCAN is typically 20 to 30% too narrow, by our tests."], "caution": "Some of these results are doubtful; see the notes after them.", "values": {"has_imaginary_modes": true, "most_imaginary_frequency_cm-1": -56, "most_imaginary_at": "q = (1, 0, 1/2)", "highest_frequency_cm-1": 1211, "optical_frequencies_at_gamma_cm-1": [-32, 85, 99, 125, 133, 141, 183, 190, 194, 214, 214, 233, 267, 322, 357, 401, 420, 433, 469, 524, 544, 572, 575, 628, 656, 941, 960, 964, 989, 1026, 1052, 1124, 1209], "highest_longitudinal_frequency_at_gamma_cm-1": 1211, "frequencies_at_zone_boundary_cm-1": {"q = (1, 0, 1/2)": [-56, 52, 73, 101, 123, 126, 132, 144, 146, 146, 204, 217, 237, 244, 253, 253, 309, 310, 401, 430, 438, 466, 531, 557, 574, 575, 641, 660, 947, 968, 991, 1009, 1024, 1137, 1148, 1168], "q = (0, 0, 1/2)": [-52, 46, 59, 74, 81, 106, 111, 134, 157, 175, 189, 199, 215, 225, 238, 258, 353, 372, 405, 420, 435, 468, 528, 543, 572, 575, 653, 656, 942, 961, 963, 988, 1038, 1052, 1209, 1211], "q = (1/2, 1/2, 0)": [-39, 60, 67, 97, 111, 124, 145, 155, 165, 171, 191, 216, 230, 243, 271, 289, 306, 319, 391, 400, 444, 486, 526, 547, 586, 591, 640, 643, 953, 973, 978, 1023, 1026, 1137, 1147, 1170], "q = (1, 0, 0)": [-31, 30, 66, 92, 100, 121, 133, 141, 165, 179, 184, 222, 239, 241, 251, 253, 305, 313, 409, 419, 439, 466, 533, 557, 570, 579, 648, 655, 946, 969, 994, 1009, 1020, 1139, 1160, 1161], "q = (1/2, 1/2, 1/2)": [49, 65, 74, 91, 115, 137, 138, 142, 164, 174, 192, 205, 232, 243, 269, 285, 307, 320, 391, 401, 452, 482, 525, 546, 581, 592, 635, 649, 953, 972, 987, 1021, 1022, 1113, 1153, 1178]}, "dispersion_cm-1": {"(ζ, 0, 0)": {"ζ = 0": [-32, 0, 0, 0, 90, 99, 125, 134, 141, 183, 190, 194, 214, 233, 267, 279, 337, 357, 412, 420, 433, 469, 544, 548, 572, 575, 628, 655, 941, 964, 989, 992, 1052, 1114, 1154, 1209], "ζ = 1/2*": [-29, 46, 55, 86, 99, 108, 124, 132, 144, 177, 198, 211, 229, 232, 258, 270, 305, 339, 408, 423, 436, 468, 536, 555, 571, 577, 637, 657, 944, 966, 990, 1005, 1030, 1128, 1152, 1190], "ζ = 1": [-31, 30, 66, 92, 100, 121, 133, 141, 165, 179, 184, 222, 239, 241, 251, 253, 305, 313, 409, 419, 439, 466, 533, 557, 570, 579, 648, 655, 946, 969, 994, 1009, 1020, 1139, 1160, 1161]}, "(0, ζ, 0)": {"ζ = 0": [0, 0, 0, 51, 85, 104, 125, 133, 141, 183, 194, 194, 214, 214, 267, 308, 322, 357, 401, 420, 456, 469, 524, 544, 575, 577, 628, 655, 960, 964, 989, 1026, 1052, 1105, 1124, 1209], "ζ = 1/2*": [14, 52, 84, 100, 115, 124, 136, 154, 167, 191, 192, 207, 220, 244, 271, 290, 305, 313, 390, 403, 443, 486, 523, 550, 581, 596, 640, 643, 954, 973, 981, 1019, 1035, 1134, 1139, 1176], "ζ = 3/4*": [-40, 30, 90, 109, 115, 130, 131, 143, 155, 190, 194, 216, 225, 253, 253, 270, 304, 309, 398, 411, 439, 477, 529, 551, 577, 590, 646, 650, 947, 972, 989, 1019, 1020, 1141, 1154, 1158], "ζ = 1": [-31, 30, 66, 92, 100, 121, 133, 141, 165, 179, 184, 222, 239, 241, 251, 253, 305, 313, 409, 419, 439, 466, 533, 557, 570, 579, 648, 655, 946, 969, 994, 1009, 1020, 1139, 1160, 1161]}, "(0, 0, ζ)": {"ζ = 0": [-32, 0, 0, 0, 85, 99, 125, 141, 149, 190, 194, 197, 214, 223, 233, 267, 357, 368, 405, 420, 433, 469, 528, 544, 572, 575, 654, 655, 941, 960, 964, 989, 1038, 1052, 1209, 1211], "ζ = 1/4*": [-43, 27, 39, 53, 82, 100, 122, 138, 153, 187, 189, 197, 215, 224, 235, 263, 354, 370, 405, 420, 434, 468, 528, 544, 572, 575, 654, 656, 942, 960, 963, 988, 1038, 1052, 1209, 1211], "ζ = 1/2": [-52, 46, 59, 74, 81, 106, 111, 134, 157, 175, 189, 199, 215, 225, 238, 258, 353, 372, 405, 420, 435, 468, 528, 543, 572, 575, 653, 656, 942, 961, 963, 988, 1038, 1052, 1209, 1211]}}, "density_of_states": {"bin_width_cm-1": 100, "percent_of_modes": [10, 19, 14, 7, 9, 11, 6, 0, 0, 9, 6, 7, 0], "percent_imaginary": 1.3}, "mean_frequency_cm-1": null, "zero_point_energy_meV_per_atom": null, "vibrational_entropy_J_per_K_mol_atoms": null, "isochoric_heat_capacity_J_per_K_mol_atoms": null}, "structure": {"cell": {"a": 8.315, "b": 5.318, "c": 7.528, "beta": 92.39}, "sites": [["Sr", "2a", 0, 0, 0], ["Hf", "2c", 0, 0, 0.5], ["P", "4i", 0.3636, 0, 0.7277], ["O", "4i", 0.2358, 0, 0.575], ["O", "4i", 0.2985, 0, 0.9111], ["O", "8j", 0.0304, 0.2625, 0.2977]], "relaxed_in": "r²SCAN", "starting_structure": "a calculated one, made by putting other elements into a structure from the Materials Project or the Crystallography Open Database and relaxing it with the learned potential PET-OMat"}, "ground_state": {"method": "r²SCAN", "program": "our DFT code", "energy_above_hull_meV_per_atom": 9, "magnetic_order": "none"}, "notes_on_the_results": {"notes": ["There are imaginary modes at 7 of the 9 wavevectors that were calculated. The lowest calculated mode is 56i cm⁻¹ at q = (1, 0, 1/2). It has 68% of its kinetic energy on Sr and 30% on O, and moves the atoms mostly along b. Sr moves furthest. So the crystal would distort at 0 K, unless zero-point motion prevents it. Heat can make such a structure stable, which harmonic phonons can't show.", "The sums over the modes don't count as values, since they need every mode to be real. With every imaginary mode, which is 1.3% of all, taken as a real one of the same size, the sums over the zone give a mean frequency of 466 cm⁻¹, a zero-point energy of 86.7 meV per atom, and at 298 K an entropy of 19.7 and a heat capacity of 16.7 J/(K·mol of atoms). The lowest gap in the spectrum runs from 372 to 390 cm⁻¹."]}, "run_times": {"this_property": ["Our DFT code, r²SCAN single point, 27 runs (12 atoms, 96 k-points): 14 to 25 s each on 4 vCPUs (Intel Xeon), summing to 10 min.", "Our DFT code, r²SCAN single point, 115 runs: from 8 s (24 atoms, 48 k-points) to 71 s (48 atoms, 24 k-points) on 16 vCPUs (Intel Xeon), summing to 38 min.", "Our DFT code, r²SCAN DFPT permittivity and Born charges with their ground state (12 atoms, 63 k-points, further k-points of its own for the field's response): 12 s on 16 vCPUs (AMD EPYC).", "phonopy, phonon spectrum and thermal properties from given force constants (12 atoms): 9 s on 4 vCPUs (Intel Xeon).", "phonopy, phonon density of states from given force constants (12 atoms): 4 s on 4 vCPUs (Intel Xeon).", "phonopy, phonon dispersion from given force constants (12 atoms): 1 s on 4 vCPUs (Intel Xeon).", "Together these used 11 vCPU-hours."]}}